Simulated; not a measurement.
{"formula": "Co2CrGa", "space_group": "Fm-3m", "property": "phonon-limited electrical resistivity", "method": {"name": "Harmonic phonons and their coupling to each spin's electrons by linear response in PBEsol, without spin–orbit coupling, and then the Boltzmann equation with the spins held in the ground state's order, whose result our own script scales to the converged plasma energies", "program": "dft", "known_error": "It leaves out magnons and disorder of the spins, and in our tests it gave 0.24 to 0.79 times the measured resistivities of seven magnets that are ordered at 300 K, and Fe's current a polarisation of 21%, against 77% measured in a film (arXiv:2412.20531)."}, "notes": ["The mesh of phonons stands for a supercell 12 Å wide.", "Magnons and disorder of the spins are left out. They add to the resistivity and mix the two spins' currents, the more so the nearer the ordering temperature is, which isn't calculated here.", "A magnet's phonons are interpolated plainly, with no correction from the mesh for the Fermi surface, which can put λ a fifth or more off.", "These numbers are for spins that are held in order, which can itself make directions differ. If the real crystal orders only below 300 K, or not at all, then at 300 K its current isn't polarised, and any disordered moments may scatter more than the phonons do.", "It's in PBEsol since we don't run r²SCAN's linear response on magnets.", "The remaining notes are on the crystal's structure and ground state.", "r²SCAN puts the magnetic metals Cr, Fe and Co too low in energy beside many of their compounds, so one that has been made can seem unstable, most of all where that element is among its competing phases.", "r²SCAN can give a metal moments that are too large, or that the real one lacks, and can choose the wrong order."], "caution": "Some of these results are doubtful; see the notes after them.", "values": {"resistivity_300K_microohm_cm": 50, "current_weighted_mean_free_path_300K_nm": null, "size_of_the_currents_spin_polarisation_percent": null, "carriers_by_spin": {"majority": {"plasma_energy_eV": 2.5, "states_at_fermi_level_per_eV_per_atom": 0.96, "electron_phonon_coupling_lambda": 0.44, "transport_electron_phonon_coupling": 0.59}, "minority": {"plasma_energy_eV": 0.5, "states_at_fermi_level_per_eV_per_atom": 0.023, "electron_phonon_coupling_lambda": 0.021, "transport_electron_phonon_coupling": 0.021}}}, "structure": {"cell": {"a": 5.674}, "sites": [["Co", "8c", 0.25, 0.25, 0.25], ["Cr", "4a", 0, 0, 0], ["Ga", "4b", 0.5, 0.5, 0.5]], "relaxed_in": "r²SCAN", "starting_structure": "a measured one from the Crystallography Open Database"}, "measured": ["The measured Curie temperature is 495 K, by differential scanning calorimetry, on a quenched specimen (Umetsu et al., Physical Review B, 2005)."], "ground_state": {"method": "r²SCAN", "program": "dft", "energy_above_hull_meV_per_atom": 35, "magnetic_order": "ferromagnetic"}, "notes_on_the_results": {"notes": ["The values aren't for the structure given, but for the one to which it relaxes again in PBEsol, where its volume is 1.6% smaller. The moments within its atoms' spheres are 10% below the ground state's, and its net moment is 3.01 μB per formula unit, against the ground state's 3.10.", "The mean free path, weighted by the current, comes out at 27.4 nm.", "The current is shared between the spins by Ziman's formula, as if only phonons scattered, and no collision flipped a spin. Its polarisation is then −6%.", "One spin has only small pockets, whose carriers have few states of that spin to scatter to. By Ziman's formula they carry 53% of the current and give 98% of the mean free path, and the other spin's own path is 1.22 nm. Such pockets depend much on the functional, and collisions that flip a spin would shorten their carriers' paths most. The resistivity rests on them too, and may be far too low. So the mean free path and the polarisation aren't among the values.", "Any mean free path isn't scaled to the converged plasma energies, and its convergence wasn't checked. With an eighth of the points on the mesh for the Fermi surface, the resistivity differs by 8%. For a spin that carries much of the current, the density of states on the mesh for the Fermi surface is 6% below the converged one, so λ is probably about as much too low. The phonons' own mesh wasn't refined. The phonons were calculated directly at none of the wavevectors that would double the primitive cell, so an instability there could be missed.", "The remaining notes are on the crystal's structure and ground state.", "Its volume ends 7% smaller than in the measured structure from which it began, which is beyond the usual error."]}, "run_times": {"this_property": ["PBEsol single point (4 atoms, 6×6×6 k-mesh, spin-polarised): 5 s on 4 vCPUs (AMD EPYC).", "PBEsol relaxation, 2 runs (4 atoms, spin-polarised, 4 steps): 8 s (9×9×9 k-mesh) and 21 s (17×17×17 k-mesh) on 4 vCPUs (AMD EPYC).", "PBEsol DFPT electron–phonon coupling with its ground state and Boltzmann resistivity (4 atoms, 9×9×9 k-mesh, 3×3×3 q-mesh, 24×24×24 fine k- and q-mesh, spin-polarised): 6.4 min on 16 vCPUs (AMD EPYC).", "Together these used 1.8 vCPU-hours."]}}